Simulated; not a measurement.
{"formula": "K3Mo2Cl9", "space_group": "P6_3/m", "property": "magnetic ordering temperature, exchange couplings and magnons", "method": {"name": "r²SCAN+U+rVV10 (U = 2.7 eV on Mo) fit to collinear orders' energies, with a classical Monte Carlo", "program": "The DFT code and UppASD 6.0.2", "known_error": "On oxides and fluorides with a U it was mostly too low, and came within a quarter of the measured ordering temperature for 7 of 9 in our first test but only 1 of 11 in a second, where it gave 0.1 to 2 times the measured one, and it was far too high for a ferromagnetic iodide."}, "notes": ["These values belong to the calculated collinear order, which may well not be the real one, and another order would have others.", "The couplings are from the energies of collinear orders, with the relaxed crystal held. 8 runs were made, in cells of up to 56 atoms. The k-meshes have 8 to 32 points.", "The model leaves out anisotropy, which can hold a collinear order against a small gain.", "The Curie–Weiss temperature is much rougher than an ordering temperature, and can have the wrong sign where couplings compete.", "A coupling's neighbours are the number of such pairs that an atom of its first site has, on average.", "With the same couplings, quantum spins S would have mean-field and Curie–Weiss temperatures (S + 1)/S times as large as these classical ones.", "With a U the couplings and magnons may still be too strong. Classical spins order too low, which can hide that in the temperature.", "The remaining notes are on the crystal's structure and ground state.", "r²SCAN+U+rVV10 can choose the wrong magnetic order, or give one to a crystal that really has none."], "caution": "Some of these results are doubtful; see the notes after them.", "structure": {"cell": {"a": 6.967, "c": 17.639}, "sites": [["K", "2a", 0, 0, 0.25], ["K", "4f", "1/3", "2/3", 0.0611], ["Mo", "4f", "1/3", "2/3", 0.6616], ["Cl", "6h", -0.0046, 0.4574, 0.25], ["Cl", "12i", 0.1245, 0.3378, 0.5868]], "relaxed_in": "r²SCAN+U+rVV10 (U = 2.7 eV on Mo)", "starting_structure": "a measured one from the Crystallography Open Database"}, "values": {"neel_temperature_K": null, "mean_field_temperature_K": null, "curie_weiss_temperature_K": -391, "model_keeps_the_order": false, "magnon_bandwidth_meV": null, "mean_spins_with_what_they_induce_μB": {"Mo": 3.0}, "chief_couplings": [{"pair": "Mo–Mo", "distance_Å": 3.12, "neighbours": 1, "spins": "opposed", "J_meV": -97.9}, {"pair": "Mo–Mo", "distance_Å": 6.97, "neighbours": 3, "spins": "opposed", "J_meV": -0.6}, {"pair": "Mo–Mo", "distance_Å": 6.97, "neighbours": 6, "spins": "parallel", "J_meV": -0.3}]}, "ground_state": {"method": "r²SCAN+U+rVV10", "program": "dft", "energy_above_hull_meV_per_atom": 16, "magnetic_order": "antiferromagnetic"}, "notes_on_the_results": {"notes": ["They are fitted to E = −Σ J e·e over pairs of unit vectors, so a positive J favours parallel spins. There are 3 couplings, out to 7.0 Å, which take in those of longer bonds. The fit misses the energies by 0.05 meV per spin, where those energies span 100 meV per spin.", "All of one atom's couplings add up to: Mo +98.0 meV. In such a sum each counts as positive where it favours this order. In the model, parallel spins lie 100 meV per spin above this order, with the structure held.", "Cooled in UppASD, the model ends in a spiral or canted state, 0.47 meV per spin below this order. That gain is 1.0% of the cooled state's energy. In that state the Mo–Mo pairs at 6.97 Å that are parallel in this order have a mean cosine of −0.29, and the Mo–Mo pairs at 6.97 Å that are opposed in this order have a mean cosine of −0.36.", "In a classical Monte Carlo (UppASD) it is disordered even at a twenty-fifth of the 383 K of mean field, so no ordering temperature or magnons are given. Its couplings of over a twentieth of the strongest join the spins only into small groups.", "The remaining notes are on the crystal's structure and ground state.", "Its cell's c ends 6% longer than in the measured structure from which it began, which is beyond the usual error.", "The gap in r²SCAN+U+rVV10 may be too narrow, but a U on Mo or W can also open a gap in a crystal that is really a metal.", "A U works against bonds between atoms of Mo or W, and favours moments in their place: in our tests with r²SCAN, it removed the pairs of MoO₂'s measured structure, and took the real La₂Mo₂O₇ from 9 to 67 meV per atom above the hull. Here such atoms have moments and lie near enough to bond, so those moments, the structure and any gap may be false, and the crystal may seem more stable than it is."]}, "run_times": {"this_property": ["r²SCAN+U+rVV10 single point, 8 runs (spin-polarised): from 14 s (28 atoms, 32 k-points) to 30 s (56 atoms, 8 k-points) on 16 vCPUs (AMD EPYC), summing to 3.0 min.", "UppASD, classical Heisenberg Monte Carlo temperature scan with the model's ground state (4 spins and 20 couplings per cell, supercells of some thousands of spins): 26 s on 16 vCPUs (AMD EPYC).", "Together these used 55 vCPU-minutes."]}}